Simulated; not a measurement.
{"formula": "Ag3Bi2SnTe6", "space_group": "C2/m", "property": "orbital make-up of the electronic states", "method": {"name": "r²SCAN+rVV10, with Löwdin's projections of the states", "program": "our DFT code", "known_error": "In our tests on 61 crystals, our DFT code and VASP agreed within 0.05 eV on a centre and 1 point on a share nine times in ten, but another choice of orbitals often changes a share by 10 to 60% of itself, and typically moves a centre by 0.1 eV, or by 0.3 for an early metal's d and 0.7 for a metal's p."}, "notes": ["Our DFT code projects the states on free atoms' orbitals, made orthogonal by Löwdin's method, and our own script averages over energy, so counts and shares are approximate.", "A shell's centre is the mean energy of the middle 80% of its filled states, over all its element's atoms, and its marks are the means around their 10% and 90% points. Its count includes its share of the bonds, so a formally empty shell has one too.", "Energies are from the Fermi level, and states are counted down to −12 eV, or −17 for Bi 6s, Bi 6p, Sn 5s, Sn 5p, Te 5s and Te 5p. A shell may have gaps between its marks, so its centre is a mean and needn't be a level. Weight in a distant band can pull a mark far out, and the centre too.", "Densities of states are of both spins, and are converged to about 5%, except beside narrow peaks and in dips. Those at the Fermi level are averaged over about 0.1 eV, so beside a steep edge they take in its tail.", "The rest of the states lies in shells that aren't named, such as most elements' outer s, or in no orbital, as between the atoms. Most metals' empty p shells aren't projected on, so their neighbours' counts and shares take in part of that weight.", "These states are calculated without spin–orbit coupling, which would split Bi 6p, Sn 5p and Te 5p."], "structure": {"cell": {"a": 18.736, "b": 4.341, "c": 8.581, "beta": 102.31}, "sites": [["Ag", "2a", 0, 0, 0], ["Ag", "4i", 0.3323, 0, 0.6647], ["Bi", "4i", 0.3344, 0, 0.1675], ["Sn", "2c", 0, 0, 0.5], ["Te", "4i", 0.1627, 0, 0.0955], ["Te", "4i", 0.1695, 0, 0.5732], ["Te", "4i", 0.4948, 0, 0.7564]], "relaxed_in": "r²SCAN+rVV10", "starting_structure": "a calculated one from the Alexandria database"}, "values": {"filled_shells": {"Ag 4d": {"electrons_per_atom": 9.9, "centre_eV": -4.29, "lower_mark_eV": -4.9, "upper_mark_eV": -3.0}, "Bi 6s": {"electrons_per_atom": 2.0, "centre_eV": -11.05, "lower_mark_eV": -13.2, "upper_mark_eV": -5.1}, "Bi 6p": {"electrons_per_atom": 2.6, "centre_eV": null, "lower_mark_eV": null, "upper_mark_eV": -1.4}, "Sn 5s": {"electrons_per_atom": 1.8, "centre_eV": -6.53, "lower_mark_eV": -9.9, "upper_mark_eV": -1.4}, "Sn 5p": {"electrons_per_atom": 2.1, "centre_eV": null, "lower_mark_eV": null, "upper_mark_eV": -1.3}, "Te 5s": {"electrons_per_atom": 1.8, "centre_eV": -11.27, "lower_mark_eV": -12.6, "upper_mark_eV": -7.1}, "Te 5p": {"electrons_per_atom": 4.5, "centre_eV": -2.85, "lower_mark_eV": -5.5, "upper_mark_eV": -0.7}}, "states_at_the_fermi_level_per_eV_per_atom": 0.18, "mean_states_per_eV_per_atom_in_ranges_from_the_fermi_level": {"−1.5 to 0 eV": 0.53, "−0.3 to 0 eV": 0.23, "0 to 0.3 eV": 0.19, "0 to 1.5 eV": 0.26}, "shares_at_the_fermi_level_percent": {"Te 5p": 64, "Sn 5s": 12, "Ag 4d": 7, "Bi 6p": 6, "Bi 6s": 3, "Sn 5p": 2, "Te 5s": 2, "the rest": 5}, "states_at_the_fermi_level_per_eV_per_atom_of_its_element": {"Ag 4d": 0.048, "Bi 6s": 0.029, "Bi 6p": 0.06, "Sn 5s": 0.26, "Sn 5p": 0.044, "Te 5s": 0.006, "Te 5p": 0.23}}, "ground_state": {"method": "r²SCAN+rVV10", "program": "our DFT code", "energy_above_hull_meV_per_atom": 14, "magnetic_order": "none"}, "notes_on_the_results": {"notes": ["Part of Bi 6p lies far down, among the s bands, which pull its lower mark down to −9.4 eV, and can pull its centre too, which comes out at −3.81 eV, so neither is given as a value.", "Part of Sn 5p lies far down, among the s bands, which pull its lower mark down to −11.3 eV, and can pull its centre too, which comes out at −4.00 eV, so neither is given as a value.", "Within 1.5 eV of the Fermi level the density of states, per eV and atom and averaged over about 0.1 eV, is highest (0.70) at −1.10 eV. Within 1.5 eV of the Fermi level it is lowest (0.11) at +0.60 eV."]}, "run_times": {"this_property": ["Our DFT code, r²SCAN+rVV10 single point with density of states (12 atoms, 405 k-points, 2,048-point k-mesh for the density of states): 2.2 min on 16 vCPUs (Intel Xeon)."]}}